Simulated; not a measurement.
{"formula": "BaLa2ZnO5", "space_group": "I4/mcm", "property": "point defect", "of": {"defect": "F on O's site", "site": ["O", "4c", 0, 0, 0]}, "method": {"name": "HSE06 supercell at one k-point, with the atoms held where r²SCAN left them after a search in PBEsol, and corrected for its size", "program": "VASP 6.6.1, with our DFT code for the band gap and the permittivities, and pydefect 0.10.1 for the correction", "known_error": "Twenty donors' levels were 0.13 eV from measured ones on average, but the eight deeper than 0.1 eV were 0.3 off and the worst 1.2."}, "notes": ["Charges from +1 to −1 were calculated, in a supercell of 72 atoms whose images lie 9.8 Å apart. There, at one mean-value k-point, away from Γ, VASP relaxed twelve defect structures with PBEsol, and then, with r²SCAN, the best at each charge that the defect held. A relaxation stops, often at its first step in the second functional, once it is predicted to gain under 4 meV more in the first or 8 meV in the second, and that gain is counted. One that runs out of steps may have up to 50 meV left. The size correction (after Kumagai and Oba) uses a static permittivity of 25 to 34 by axis. Of two sites it is on the one that is lowest at a charge of +1, by 0.60 eV in PBEsol. Its other charges were started only there, and on another site its levels may differ.", "Only the nearest neighbours are listed, so longer bonds may be left out.", "The remaining notes are on the crystal's structure and ground state.", "The gap in r²SCAN is typically 20 to 30% too narrow, by our tests."], "caution": "Some of these results are doubtful; see the notes after them.", "structure": {"cell": {"a": 6.905, "c": 11.588}, "sites": [["Ba", "4a", 0, 0, 0.25], ["La", "8h", 0.1747, 0.6747, 0], ["Zn", "4b", 0, 0.5, 0.25], ["O", "4c", 0, 0, 0], ["O", "16l", 0.1452, 0.6452, 0.3661]], "relaxed_in": "r²SCAN", "starting_structure": "a measured one from the Crystallography Open Database"}, "values": {"host_band_gap_eV": 4.65, "stable_charges": [1, 0], "transition_levels": [{"charges": "+1/0", "above_valence_band_eV": 4.64, "below_conduction_band_eV": 0.01, "kind": "shallow donor"}]}, "ground_state": {"method": "r²SCAN", "program": "our DFT code", "energy_above_hull_meV_per_atom": 0, "magnetic_order": "none"}, "notes_on_the_results": {"notes": ["VASP then ran HSE06 on three of the defect's structures and on the perfect cell, with the atoms held. Those are the states that were stable in r²SCAN or might become so, and the hybrid hasn't tested any other charge. The valence-band top is the perfect cell's highest level, moved by r²SCAN's step from its k-point to the true top, and the gap of 4.7 eV is HSE06's by our DFT code.", "As the Fermi level rises through the gap, the defect's charge goes from +1 to 0. (+1/0) is shallow: no deeper state of its electron was found, and a hydrogen-like model with a calculated band mass of 0.9 free-electron masses binds it by roughly 0.013 eV. No negative state was found to be stable in the gap (though the crossing (+1/−1) lies only 0.04 eV inside the conduction band).", "Counting from the valence-band top, the study from r²SCAN's energies, in the same gap, has (+1/0) shallow, about 0.013 eV from the conduction-band bottom by a hydrogen-like model.", "At a charge of +1, it has 4 La at 2.64 Å, 2 Ba at 2.95 Å and 8 O at 3.00 Å, where O had 4 La at 2.55 Å, 2 Ba at 2.90 Å and 8 O at 3.07 Å.", "Much of the conduction-band bottom lies on La, whose 4f levels r²SCAN misplaces, so the defect's levels are less sure than usual. At a charge of −1 the extra electrons spread widely from each of the search's usual starting structures that settled in PBEsol, whose conduction band lies too low. So four distorted starting structures were relaxed again at a k-point where that band lies 0.55 eV higher. The lowest structure that kept those electrons localised was relaxed in r²SCAN at the usual k-point, and kept them there too.", "A shallow level's depth isn't the hybrid's own, since the model takes its mass and permittivity from the study in r²SCAN. HSE06 often makes so wide a gap too narrow, by a few tenths of an eV or, in the widest, by over 2 eV, so levels may lie further from one edge or both than is given, and one just inside the true gap may be missed."]}, "run_times": {"this_property": ["Our DFT code, r²SCAN single point (18 atoms, 32 k-points): 10 s on 4 vCPUs (AMD EPYC).", "Our DFT code, HSE06 single point with band energies (18 atoms, 16 k-points, bands at 1 k-point): 37 s on 16 vCPUs (AMD EPYC).", "Our DFT code, r²SCAN single point with band energies (18 atoms, 75 k-points, bands at 4 k-points): 11 s on 4 vCPUs (AMD EPYC).", "Our DFT code, r²SCAN DFPT Γ-point phonons, permittivity and Born charges with their ground state (18 atoms, 32 k-points, further k-points of its own for the field's response): 23 s on 16 vCPUs (AMD EPYC).", "pydefect, finite-size charge corrections, 15 runs: 2 to 3 s each on 4 vCPUs, summing to 36 s.", "Its runs, timed or not, include those on the perfect crystal, and the semilocal search for the defect's structures."]}}